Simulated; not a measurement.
{"formula": "KFeAs", "space_group": "P4/nmm", "property": "band gap", "method": {"name": "HSE06, without phonons or spin–orbit coupling", "program": "dft", "known_error": "In our tests on 44 magnetic insulators of 3d metals, HSE06 missed the measured gap, mostly an edge of absorption, by 0.7 eV on average, and was usually too wide."}, "notes": ["Whether the gap is direct is judged in the zone of the magnetic cell, which is twice as large as the crystal's primitive cell and folds its bands.", "HSE06 can open a false gap in a magnetic chalcogenide, pnictide or intermetallic compound of V, Cr, Fe, Co or Ni that is really a metal, or make a real gap far too wide: in one of our tests three times the measured one.", "The remaining notes are on the crystal's structure and ground state.", "r²SCAN puts the magnetic metals Cr, Fe and Co too low in energy beside many of their compounds, so one that has been made can seem unstable, most of all where that element is among its competing phases.", "In square sheets of Fe in tetrahedra, r²SCAN gives moments that are too large, and often a gap. Real crystals with such sheets are mostly metals, with smaller moments or, as in FeSe and LiFeAs, no magnetic order.", "r²SCAN+rVV10 can choose the wrong magnetic order, or give one to a crystal that really has none."], "caution": "The crystal's structure or ground state is in some doubt; see the notes after the results.", "values": {"band_gap_eV": 1.41, "gap_type": "direct", "least_direct_gap_eV": 1.41}, "structure": {"origin_choice": 2, "cell": {"a": 4.182, "c": 7.715}, "sites": [["K", "2c", 0.25, 0.25, 0.3525], ["Fe", "2a", 0.75, 0.25, 0], ["As", "2c", 0.25, 0.25, 0.8246]], "relaxed_in": "r²SCAN+rVV10", "starting_structure": "a guess, made by putting other elements into another crystal's structure, and relaxing or resizing it with learned potentials"}, "ground_state": {"method": "r²SCAN+rVV10", "program": "dft", "energy_above_hull_meV_per_atom": 28, "band_gap_eV": 0.65, "magnetic_order": "antiferromagnetic"}, "notes_on_the_results": {"notes": ["The remaining notes are on the crystal's structure and ground state.", "The crystal's relaxation moved far from the starting structure.", "The crystal's strongest bonds, judged by their lengths, formed layers before its relaxation, and now form a three-dimensional network.", "In its magnetic order, a distortion strains the crystal by up to 1.6%, which is averaged out in the structure that is given."]}, "run_times": {"this_property": ["HSE06 single point with band energies (12 atoms, 32 k-points, bands at 7 k-points, spin-polarised): 24 s on 16 vCPUs (AMD EPYC)."]}}